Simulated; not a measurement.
{"formula": "Li3AlF6", "space_group": "Pna2_1", "property": "spontaneous polarisation and its reversal", "method": {"name": "r²SCAN, by the Berry phase along a path from a relaxed non-polar structure, at 0 K", "program": "The DFT code, with our own scripts for that structure, the path, the branch and the barrier", "known_error": "In our tests on 22 ferroelectric phases, the polarisation at 0 K was typically 28% from the one measured at finite temperature and usually too high, by half or more in all five with barriers under 5 meV per atom. At worst it was 6.6 times the measured one in SrBi₂Ta₂O₉ and 3.5 times in Sn₂P₂S₆, or 1.9 and 2.3 times other published values, which we took up only after seeing those misses. No measurement tests the barrier or the field."}, "notes": ["The reference was relaxed with its symmetry held, and is given with its own axes, origin and order of sites.", "The reference is the top of the path. Another route could be easier.", "Of three far references that were found, DFT was given only the two that a learned potential, PET-OMat, chose after relaxing each itself. No value here is the potential's.", "References were sought only in the crystal's primitive cell. An antipolar order that needs a larger cell wasn't tried, and could lie far lower, even below the crystal.", "The remaining notes are on the crystal's structure and ground state.", "The gap of a halide in r²SCAN is typically 25 to 35% too narrow, by our tests."], "caution": "Some of these results are doubtful; see the notes after them.", "structure": {"cell": {"a": 9.433, "b": 8.188, "c": 4.853}, "sites": [["Li", "4a", 0.1041, 0.0474, 0], ["Li", "4a", 0.1253, 0.6452, 0.4892], ["Li", "4a", 0.1464, 0.4517, 0.994], ["Al", "4a", 0.1285, 0.2597, 0.496], ["F", "4a", 0.0127, 0.4101, 0.6645], ["F", "4a", 0.0241, 0.257, 0.1847], ["F", "4a", 0.0279, 0.0971, 0.6445], ["F", "4a", 0.2255, 0.4334, 0.356], ["F", "4a", 0.237, 0.2659, 0.8009], ["F", "4a", 0.2458, 0.1173, 0.3221]], "relaxed_in": "r²SCAN", "starting_structure": "a calculated one from the Materials Project"}, "values": {"spontaneous_polarisation_μC_per_cm2": 0, "switching_barrier_upper_bound_meV_per_atom": 10.5, "polar_well_depth_upper_bound_meV_per_atom": 10.5, "ideal_switching_field_upper_bound_MV_per_cm": null, "reference_band_gap_eV": 9.05, "reference_energy_above_the_crystal_meV_per_atom": 10.5, "reference_structure": {"space_group": "P2/c", "cell": {"a": 4.851, "b": 8.181, "c": 9.565, "beta": 92.34}, "sites": [["Li", "2a", 0, 0, 0], ["Li", "2e", 0, 0.2107, 0.25], ["Li", "2e", 0, 0.787, 0.25], ["Li", "2f", 0.5, 0.3933, 0.25], ["Li", "4g", 0.4922, 0.2966, 0.5209], ["Al", "2c", 0, 0.5, 0], ["Al", "2f", 0.5, 0.012, 0.25], ["F", "4g", 0.1451, 0.3334, 0.903], ["F", "4g", 0.17, 0.3549, 0.3847], ["F", "4g", 0.1985, 0.0126, 0.3506], ["F", "4g", 0.3112, 0.4923, 0.6085], ["F", "4g", 0.3299, 0.138, 0.6382], ["F", "4g", 0.3411, 0.1735, 0.1431]]}}, "ground_state": {"method": "r²SCAN", "program": "dft", "energy_above_hull_meV_per_atom": 0, "magnetic_order": "none"}, "notes_on_the_results": {"notes": ["The polarisation is under 0.3 μC/cm², which the calculation doesn't resolve, and is given as 0. The polarisation is the change from the reference, a non-polar structure halfway to the reversed crystal, on the one branch that the Berry phase follows over 7 points of a path from there to the crystal, which are interpolated and not relaxed. It is the charge that this route carries, and one that moves other atoms, or turns whole molecules, can give another size or the opposite sign.", "No switching field is given, since the polarisation is under 1 μC/cm².", "The path has a gap at every point that was calculated.", "The search went on to far references, which take a large shear, or a shift of over 1.2 Å for some atom or 0.56 Å as a root mean square. Their paths' values are printed only for comparison, since a real crystal may well not switch by so long a route.", "A far one, in space group P4_2/nnm, lies 163 meV per atom above the crystal. Its unrelaxed path's barrier is 163 meV per atom, and it carries 0.2 μC/cm²."]}, "run_times": {"this_property": ["r²SCAN relaxation, 5 runs (40 atoms): from 20 s (24 k-points, 2 steps) to 95 s (36 k-points, 22 steps) on 16 vCPUs (Intel Xeon), summing to 3.3 min.", "r²SCAN single point, 3 runs: from 4 s (20 atoms, 192 k-points) to 32 s (40 atoms, 96 k-points) on 16 vCPUs, summing to 67 s.", "r²SCAN single point with band energies, 3 runs: from 5 s (20 atoms, 48 k-points, bands at 117 k-points) to 13 s (40 atoms, 36 k-points, bands at 5 k-points) on 16 vCPUs, summing to 27 s.", "r²SCAN single point with band energies (20 atoms, 48 k-points, bands at 5 k-points): 14 s on 4 vCPUs (Intel Xeon).", "r²SCAN single point with Berry-phase polarisation, 16 runs (40 atoms, 45 k-points): 6 to 24 s each on 16 vCPUs, summing to 3.0 min.", "r²SCAN single point with Berry-phase polarisation (40 atoms, 45 k-points): 24 s on 4 vCPUs (Intel Xeon).", "The learned potential PET-OMat, screening of polarisation-switching paths (40 atoms, 3 paths): 28 s on 4 vCPUs (Intel Xeon).", "Together these used 2.2 vCPU-hours."]}}